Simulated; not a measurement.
{"formula": "CuIn5S8", "space_group": "P-42m", "property": "spin–orbit splittings at the band edges", "method": {"name": "r²SCAN with spin–orbit coupling", "program": "dft", "known_error": "In our tests on 11 semiconductors with no atom heavier than tellurium, r²SCAN's split-off energies were typically 5% under the measured ones (in Carrier and Wei, arXiv:cond-mat/0403409), while its gaps are usually too narrow, and its spin splittings have had only one test against measurement (Sakano et al., arXiv:1205.3005)."}, "notes": ["The bands, and so the gap, were made self-consistent with spin–orbit coupling, with no atom moved.", "The remaining notes are on the crystal's structure and ground state.", "r²SCAN puts Cu's and Ag's filled d levels too high, so such a compound's gap is typically 0.6 to 1.1 eV too narrow, and can close."], "caution": "Some of these results are doubtful; see the notes after them.", "values": {"r²SCAN_gap_without_the_coupling_eV": 0.72, "r²SCAN_gap_with_the_coupling_eV": 0.69, "valence_top_at": "A", "conduction_bottom_at": "Γ", "valence_spin_splitting_meV": 0, "valence_spin_splitting_coefficient_α_eV_Å": "under 0.05", "conduction_spin_splitting_meV": 0, "conduction_spin_splitting_coefficient_α_eV_Å": 0.07}, "measured": ["Measured on CuIn5S8 (alloy, Fd-3m): band gap 1.5 eV (optical gap).", "Measured on CuIn5S8 (alloy, Fd-3m): band gap 1.35 eV (0 K, intrinsic resistivity and Hall effect)."], "structure": {"cell": {"a": 5.606, "c": 11.099}, "sites": [["Cu", "1a", 0, 0, 0], ["In", "1b", 0.5, 0.5, 0.5], ["In", "4m", 0, 0.5, 0.2366], ["S", "4n", 0.2365, 0.2365, 0.3796], ["S", "4n", 0.2488, 0.2488, 0.8915]], "relaxed_in": "r²SCAN", "starting_structure": "a guess, made by putting other elements into another crystal's structure, and relaxing or resizing it with learned potentials"}, "ground_state": {"method": "r²SCAN", "program": "dft", "energy_above_hull_meV_per_atom": 38, "magnetic_order": "none"}, "notes_on_the_results": {"notes": ["r²SCAN's gap with the coupling, 0.69 eV, is well under HSE06's with spin–orbit coupling, 1.51, which can make the spin splittings many times too large.", "Without the coupling, neither edge is a threefold level that lies clear of the other bands, so no split-off energy is given.", "Spins at the valence edge: the band's two branches lie within 1 meV of each other. Near A they have no splitting that is linear in k, or one with a coefficient under 0.05 eV Å. The fit gives about 0.033, which is too small to be resolved here.", "Spins at the conduction edge: the band's two branches lie within 1 meV of each other. Near Γ they part by 2αk, with a linear coefficient α of 0.07 eV Å across [0 0 1] and next to nothing along it. The spins turn the opposite way to k as k goes round the point, in Dresselhaus's pattern. Their component along any one axis makes up at most 50% of their squared length, with each direction of k weighted by its splitting squared. Rashba's pattern makes up 0% of the spins' squared length, with the same weights.", "The remaining notes are on the crystal's structure and ground state.", "The crystal lies 38 meV per atom above another structure of this formula, one from the Materials Project in space group F-43m."]}, "run_times": {"this_property": ["r²SCAN+SOC single point with band energies (14 atoms, 75 k-points, with a search for the band edges over many further k-points): 42 s on 16 vCPUs (AMD EPYC)."]}}